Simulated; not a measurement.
{"formula": "C20H32CoN10O8", "space_group": "P-1", "property": "effective masses", "method": {"name": "r²SCAN+rVV10 without spin–orbit coupling or phonons, as the bare bands' conductivity masses, averaged over each edge's carriers at 300 K", "program": "The DFT code and BoltzTraP2 26.3.1"}, "notes": ["A carrier's mass is the harmonic mean over directions.", "The distance to the next band is the least at one k-point, among the states within 0.1 eV of the edge.", "A density-of-states mass is that of one band with both spins which would hold as many carriers.", "The moments are held in their order, which a real crystal may have lost at 300 K. Another order, even of nearly the same energy, can halve or double a heavy mass.", "Values are capped at 50 mₑ. A heavier mass is only rough, and the interpolation's noise can make it far too light.", "Coordinates of k are in the reciprocal axes of the conventional cell.", "The remaining notes are on the crystal's structure and ground state.", "Without a U, the gap in r²SCAN+rVV10 of a compound with moments on an open d shell can be several times too narrow.", "r²SCAN+rVV10 can choose the wrong magnetic order, or give one to a crystal that really has none."], "caution": "Some of these results are doubtful; see the notes after them.", "structure": {"cell": {"a": 8.536, "b": 8.427, "c": 9.419, "alpha": 103.2, "beta": 97.06, "gamma": 100.38}, "sites": [["Co", "1a", 0, 0, 0], ["C", "2i", 0.064, 0.6576, 0.7929], ["C", "2i", 0.1292, 0.5259, 0.8139], ["C", "2i", 0.1751, 0.7212, 0.0223], ["C", "2i", 0.2568, 0.1542, 0.2764], ["C", "2i", 0.2797, 0.4686, 0.0416], ["C", "2i", 0.3761, 0.1082, 0.087], ["C", "2i", 0.4376, 0.5513, 0.4854], ["C", "2i", 0.4634, 0.5231, 0.0696], ["C", "2i", 0.4894, 0.2628, 0.4839], ["C", "2i", 0.4951, 0.1646, 0.2093], ["O", "2i", 0.0312, 0.1885, 0.5117], ["O", "2i", 0.078, 0.0914, 0.82], ["O", "2i", 0.1659, 0.8321, 0.3642], ["O", "2i", 0.2154, 0.9207, 0.6037], ["N", "2i", 0.093, 0.7794, 0.9243], ["N", "2i", 0.1161, 0.8547, 0.4859], ["N", "2i", 0.1991, 0.5687, 0.9608], ["N", "2i", 0.2277, 0.102, 0.1302], ["N", "2i", 0.4164, 0.1925, 0.3287], ["H", "2i", 0.0005, 0.6726, 0.6922], ["H", "2i", -0.0021, 0.1308, 0.761], ["H", "2i", 0.1265, 0.0217, 0.7464], ["H", "2i", 0.1293, 0.4075, 0.7398], ["H", "2i", 0.1674, 0.1614, 0.3479], ["H", "2i", 0.2172, 0.7834, 0.1377], ["H", "2i", 0.2396, 0.339, 0.9778], ["H", "2i", 0.2337, 0.4792, 0.1458], ["H", "2i", 0.3428, 0.533, 0.5525], ["H", "2i", 0.3773, 0.508, 0.3698], ["H", "2i", 0.3872, 0.0717, 0.972], ["H", "2i", 0.3749, 0.8129, 0.7769], ["H", "2i", 0.3932, 0.2406, 0.5482], ["H", "2i", 0.4192, 0.8055, 0.4886], ["H", "2i", 0.4892, 0.5371, 0.8482], ["H", "2i", 0.4994, 0.6582, 0.1187]], "relaxed_in": "r²SCAN+rVV10", "starting_structure": "a measured one from the Crystallography Open Database"}, "values": {"electron_mass_mₑ": "over 50", "electron_masses_by_direction_mₑ": {"at 19° from [111]": "over 50", "at 17° from [01−1]": "over 50", "at 14° from a": "over 50"}, "electron_mass_within_layers_mₑ": "over 50", "electron_density_of_states_mass_mₑ": 12, "effective_density_of_conduction_states_at_300_K_per_cm3": 1e+21, "conduction_bottom_at": "zone-boundary point k = (0, 0.5, 0)", "distance_to_the_next_conduction_band_of_its_spin_eV": 0.79, "distance_to_the_conduction_bottom_of_the_other_spin_eV": 0.81, "hole_mass_mₑ": "over 50", "hole_masses_by_direction_mₑ": {"at 16° from c": "over 50", "at 18° from the normal to the ac plane": "over 50", "at 6° from the normal to the bc plane": "over 50"}, "hole_mass_within_layers_mₑ": "over 50", "hole_density_of_states_mass_mₑ": 15, "effective_density_of_valence_states_at_300_K_per_cm3": 1.4e+21, "valence_top_at": "zone-boundary point k = (0.5, 0, −0.5)", "distance_to_the_next_valence_band_of_its_spin_eV": 0.06, "distance_to_the_valence_top_of_the_other_spin_eV": 0.23}, "ground_state": {"method": "r²SCAN+rVV10", "program": "dft", "energy_above_hull_meV_per_atom": 274, "magnetic_order": "ferromagnetic", "kind_of_order_is_decided_in_this_method": false}, "notes_on_the_results": {"notes": ["Electrons, whose edge lies at the zone-boundary point k = (0, 0.5, 0): 160 mₑ at 19° from [111], 220 at 17° from [01−1] and 640 at 14° from a, with a harmonic mean of 240. Within the layers the mass runs from 170 mₑ at 18° from [111] to 350 at 15° from [1−10], with a harmonic mean of 230. Their density-of-states mass, that of one band with both spins which would hold as many carriers as all their valleys do, is 11.8 mₑ. At the edge's own wavevector, the next band of its spin lies 0.82 eV higher. Among the states within 0.1 eV of the edge, that vertical distance falls to about 0.79 eV. The other spin's edge lies about 0.81 eV higher.", "The valence band comes within 0.02 eV of its top at the zone-boundary point k = (0, 0.5, 0) too.", "Holes, whose edge lies at the zone-boundary point k = (0.5, 0, −0.5): 660 mₑ at 16° from c, 1300 at 18° from the normal to the ac plane and 4800 at 6° from the normal to the bc plane, with a harmonic mean of 1200. Within the layers the mass runs from 1300 mₑ at 21° from [011] to 1900 at 26° from [101], with a harmonic mean of 1500. Their band comes within 0.02 eV of that edge at the zone-boundary point k = (0, 0.5, 0), where the gap counts as direct. Their density-of-states mass, that of one band with both spins which would hold as many carriers as all their valleys do, is 14.6 mₑ. At the edge's own wavevector, the next band of its spin lies 0.07 eV lower. Among the states within 0.1 eV of the edge, that vertical distance falls to about 0.06 eV. The other spin's edge lies about 0.23 eV lower.", "HSE06 puts the conduction bottom at zone-boundary point k = (0.5, 0, 0), so the electrons' masses may differ from these.", "HSE06 puts the valence top at zone-boundary point k = (0.5, 0, 0), so the holes' masses may differ from these.", "The gap of these bands, 1.84 eV, is well under HSE06's, 4.57, but HSE06 can overstate the gaps of such compounds, so either may be the nearer.", "The remaining notes are on the crystal's structure and ground state.", "Its volume ends 6% smaller than in the measured structure from which it began. The calculation leaves out thermal and zero-point expansion.", "The magnetic order is undecided, since the lowest states are too close to rank with confidence. The spins lie 8.4 Å or more apart and hardly couple, so they would be paramagnetic at all but the lowest temperatures.", "With one of its ions in another spin state, the crystal lies lower than in the state to which the values belong."], "on_the_method": {"known_error": "We have no test on magnets or on bands as narrow as its electrons' and holes', whose masses depend strongly on the functional, and whose real carriers often hop as small polarons."}}, "run_times": {"this_property": ["r²SCAN+rVV10 single point with band energies, 5 runs (71 atoms, 72 k-points, spin-polarised): from 66 s (bands at 1 k-point) to 3.0 min (bands at 320 k-points) on 16 vCPUs (AMD EPYC), summing to 10 min.", "BoltzTraP2, band interpolation and Boltzmann transport (71 atoms, 4 bands, 50 irreducible k-points): 3 s on 4 vCPUs (AMD EPYC).", "Together these used 2.8 vCPU-hours."]}}